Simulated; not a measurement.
{"property": "hyperfine couplings of a paramagnetic defect, as ESR and ENDOR would see them", "host": "bixbyite Y₂O₃", "formula": "Y2O3", "defect": "Ca on a site of Y next to N on a site of O", "symbol": "Ca_Y–N_O", "charge": 1, "spin_S": "1/2", "lies_on": "site 2 of Y's 2 kinds (6 O at a mean 2.28 Å in the crystal)", "method": "Every coupling is calculated by DFT, and not measured, in the plane-wave PAW program VASP 6.6.1 (a patched build), with the tensors as in Szász, Hornos, Marsman and Gali (Phys. Rev. B 88, 075202). Each is under its method's name: the screened hybrid HSE06; DD-PBE0, an unscreened hybrid with a share of 1/ε∞ = 0.267 of exact exchange (with ε∞ from r²SCAN in our DFT code); the meta-GGA r²SCAN; or the GGA PBEsol. With less exact exchange a trapped carrier tends to spread further. The cell has 160 sites, on r²SCAN's lattice from our DFT code, with the Γ point alone, a cutoff of 400 eV and the PAW files Ca_sv_GW, N, O and Y_sv. The starting structure and the spin came from an earlier search over sites, shapes and spins, in r²SCAN and HSE06 in our DFT code. HSE06 relaxed it at that spin, aiming at forces under 0.05 eV/Å. Each method was then made self-consistent at that one structure and spin, from HSE06's orbitals. The contact term includes VASP's perturbative term for the core's polarisation at N and O, which VASP finds with a GGA's potential in every method. It leaves out the frozen core's polarisation at Ca and Y. The calculation is scalar-relativistic, with no spin–orbit coupling, and so has no g shift and no orbital term. It has no vibrations either. Nuclear spins, moments and abundances are from EasySpin's table, after Stone (IAEA INDC(NDS)-0658 and 0650).", "lab_check": "For nuclei other than transition-metal guests' own, the method passed its check against 73 measured couplings of 45 centres: HSE06's median error in a coupling's size was 7%, with 65 within 30%. DD-PBE0's was 7%, r²SCAN's 10% and PBEsol's 19%. HSE06's median error in 16 measured quadrupole couplings' sizes was 8%, and 58 of 71 centres had the point group of their source's model. Signs weren't checked, and many of the measured values were read from abstracts or from others' tables. Another 8 measured centres have no finished calculation.", "known_error": "In tests in HSE06 on a few centres, the largest coupling of the atom with the most spin changed by up to 7% in a cell twice as large (5 centres, in SiC, AlN, Si₃N₄ and HfO₂), by up to 3% with a higher cutoff and finer grids (9 centres), and by under 1% when relaxed further (10). In the first two of those tests, weaker couplings changed by up to 11% and 6%. All of those were at the Γ point. For five more centres in smaller cells of InGaZnO₄, In₂O₃ and ZnO, three of them at a mean-value point, the higher cutoff and finer grids changed none by over 4%. In narrower gaps the spin reaches further, and the errors are larger: for Se⁺ in Si, in PBEsol, 512 sites on a mesh changed the nearest Si's coupling by about 20%, and a weaker one by over a factor of two. Each PAW file was tested on a few small radicals or free ions, against all-electron X2C in PySCF in the same functional, with the coupling's operator by our own code. Each isotope below has VASP's error in a for the worst test with s-like spin, and for the worst with pure p or d spin, whose a comes from polarisation alone, where there was such a test. Those errors are percentages of the all-electron HSE06 value, and a positive one lies on the side away from zero. With p or d spin, much of r²SCAN's and PBEsol's difference from HSE06 in a is this error in the core's treatment, so b and the atoms' spins compare the functionals more fairly. The field gradients weren't tested in that way. Quadrupole couplings of B, Zn, Ga, Ge and In may be somewhat off. Searching 61 defects again, with three times the random moves, found a lower state at 7 of their 183 stable charges (4%).", "definitions": "Couplings are for H = S·A·I, with the state's whole spin S, and include the sign of the isotope's magnetic moment. The isotropic part a is the contact term. The axial part b is half of the dipolar principal value of largest size, so an axial tensor has a + 2b along its axis and a − b across it. At g = 2, 28.0 MHz splits a line by 1 mT. Vzz is the electric field gradient's principal value of largest size, and η is |Vxx − Vyy|/|Vzz|. In the methods other than HSE06, b and Vzz are from the principal values whose axes lie nearest to HSE06's. An atom's spin is the net spin, in electrons, of all the space that is nearer to it than to any other atom, so a vacancy's is shared among its neighbours. The parts by angular momentum are those within its PAW sphere, which misses much of a diffuse orbital and can take in some of a neighbour's. Places are in Å from the defect's middle. They and the axes are in the Cartesian frame of the primitive cell below. A small v is a vacancy.", "structure_in_HSE06": {"in_words": "One N lies between the sites, with 1 O at 1.39 Å, 1 Ca at 2.36 Å and 2 Y at 2.45 to 2.61 Å. One Ca lies on a 6-fold site of Y, with 5 O at 2.27 to 2.33 Å and 1 N at 2.36 Å. A 4-fold site of O is empty, 1.06 Å from the N and 2.44 Å from the Ca. Those two atoms are 2.36 Å apart. Of the host's other atoms, these have drawn apart: Y–O from 2.33 to 3.28 Å.", "atoms_as_element_x_y_z_spin": ["N 0.89 0.15 -0.04 0.71", "Ca -1.39 0.43 -0.57 0.02", "O 0.79 1.05 -1.08 0.21", "O -2.38 -1.10 0.77 0.00", "O -2.37 2.02 -1.87 0.00", "O -2.05 -0.97 -2.26 0.00", "O -2.03 1.88 1.14 0.00", "Y 1.95 -2.23 -0.27 0.01", "Y 1.97 0.56 2.13 0.00", "Y -0.89 -1.91 2.18 0.00", "O 0.40 -3.32 1.02 0.00", "O 0.82 -1.01 3.35 0.00", "O 3.34 -0.92 1.06 0.02", "O 3.05 2.03 0.76 0.00", "O 2.99 -1.06 -1.84 0.01"]}, "spin_on_all_atoms_by_element": {"HSE06": {"Ca": 0.02, "N": 0.71, "O": 0.25, "Y": 0.02}, "DD-PBE0": {"Ca": 0.02, "N": 0.72, "O": 0.24, "Y": 0.02}, "r²SCAN": {"Ca": 0.01, "N": 0.7, "O": 0.26, "Y": 0.02}, "PBEsol": {"Ca": 0.02, "N": 0.65, "O": 0.3, "Y": 0.03}}, "isotopes": {"¹⁴N": {"I": "1", "γ/2π_MHz/T": 3.078, "Q_barn": 0.02044, "natural_abundance_percent": 99.632, "tests_on_radicals": {"with s-like spin": {"all_electron_a_in_HSE06_MHz": 127, "VASP's_error_percent": {"HSE06": 2, "r²SCAN": 13, "PBEsol": 5}}, "with pure p spin": {"all_electron_a_in_HSE06_MHz": 26.2, "VASP's_error_percent": {"HSE06": 6, "r²SCAN": 67, "PBEsol": 22}}, "VASP's_error_in_b_in_HSE06_percent": 3}}, "⁴³Ca": {"I": "7/2", "γ/2π_MHz/T": -2.869, "Q_barn": -0.0408, "natural_abundance_percent": 0.135, "tests_on_radicals": {"with s-like spin": {"all_electron_a_in_HSE06_MHz": -299, "VASP's_error_percent": {"HSE06": 2, "r²SCAN": 3, "PBEsol": 3}}, "VASP's_error_in_b_in_HSE06_percent": -3}}, "¹⁷O": {"I": "5/2", "γ/2π_MHz/T": -5.774, "Q_barn": -0.0256, "natural_abundance_percent": 0.038, "tests_on_radicals": {"with s-like spin": {"all_electron_a_in_HSE06_MHz": -275, "VASP's_error_percent": {"HSE06": 3, "r²SCAN": 15, "PBEsol": 6}}, "with pure p spin": {"all_electron_a_in_HSE06_MHz": -58.8, "VASP's_error_percent": {"HSE06": 5, "r²SCAN": 69, "PBEsol": 19}}, "VASP's_error_in_b_in_HSE06_percent": 2}}, "⁸⁹Y": {"I": "1/2", "γ/2π_MHz/T": -2.095, "natural_abundance_percent": 100.0, "tests_on_radicals": {"with pure d spin": "none", "with s-like spin": {"all_electron_a_in_HSE06_MHz": -782, "VASP's_error_percent": {"HSE06": 3, "r²SCAN": 4, "PBEsol": 3}}, "VASP's_error_in_b_in_HSE06_percent": 8}}}, "about_the_shells": "No symmetry was imposed on the runs. The approximate point group has those of the crystal's operations that keep the nearby atoms within 0.07 Å (0.2 Å in a flexible network, if its bonds match), and the main spins and their couplings within 15%, in HSE06 or on a mesh if one was run. Spins and tensors are averaged over it, since the supercell and its k-point often have less symmetry than the defect. Where they split like nuclei by more than that, the group found is too low. A shell is the nuclei of one element that lie about as far from the defect's middle and whose principal values match within about 5% of the largest, by symmetry or by chance. Its values are their mean, and its place, neighbours and axis are those of one of them. Only the defect's own atoms, those with the most spin and the most strongly coupled are given, and none that lies nearly as close to the defect's image in the next cell. The values are for one frozen structure, whose spin can be gathered on fewer atoms than ESR finds. A real centre that hops or tunnels between like distortions shows their average, and one on another of the host's sites may differ.", "approximate_point_group": "C1", "shells": [{"nucleus": "¹⁴N", "count": 1, "role": "the defect's own and the one with the most spin in HSE06", "place_Å": "0.89 0.15 -0.04", "neighbours": "1 O at 1.39 Å, 1 Ca at 2.36 Å and 2 Y at 2.45 to 2.61 Å", "spin_on_each_atom": {"HSE06": 0.714, "DD-PBE0": 0.718, "r²SCAN": 0.703, "PBEsol": 0.651}, "spin_in_its_sphere_in_HSE06": {"s": 0.017, "p": 0.457}, "isotropic_a_MHz": {"HSE06": 23.4, "DD-PBE0": 23.9, "r²SCAN": 45.6, "PBEsol": 14.5}, "core's_part_of_a_in_HSE06_MHz": -34.9, "axial_b_MHz": {"HSE06": 35.0, "DD-PBE0": 35.2, "r²SCAN": 35.4, "PBEsol": 31.1}, "principal_values_in_HSE06_MHz": [93.4, -13.2, -10.1], "axis_of_b_in_HSE06": "0.76 -0.46 -0.46", "quadrupole_coupling_eQVzz/h_MHz": {"HSE06": -7.56, "DD-PBE0": -7.6, "r²SCAN": -7.51, "PBEsol": -6.94}, "η_in_HSE06": 0.41}, {"nucleus": "⁴³Ca", "count": 1, "role": "the defect's own", "place_Å": "-1.39 0.43 -0.57", "from_the_nearest_atom_with_the_most_spin_Å": 2.36, "neighbours": "5 O at 2.27 to 2.33 Å and 1 N at 2.36 Å", "spin_on_each_atom": {"HSE06": 0.016, "DD-PBE0": 0.016, "r²SCAN": 0.014, "PBEsol": 0.016}, "spin_in_its_sphere_in_HSE06": {"s": -0.001, "p": 0.002, "d": 0.009}, "isotropic_a_MHz": {"HSE06": 1.4, "DD-PBE0": 1.43, "r²SCAN": 1.28, "PBEsol": 1.19}, "axial_b_MHz": {"HSE06": -1.36, "DD-PBE0": -1.36, "r²SCAN": -1.28, "PBEsol": -1.17}, "principal_values_in_HSE06_MHz": [3.0, 2.52, -1.32], "axis_of_b_in_HSE06": "0.55 -0.41 0.73", "quadrupole_coupling_eQVzz/h_MHz": {"HSE06": -2.38, "DD-PBE0": -2.39, "r²SCAN": -2.32, "PBEsol": -2.29}, "η_in_HSE06": 0.62}, {"nucleus": "¹⁷O", "count": 1, "place_Å": "0.79 1.05 -1.08", "from_the_nearest_atom_with_the_most_spin_Å": 1.39, "neighbours": "1 N at 1.39 Å, 1 Ca at 2.32 Å and 2 Y at 2.44 to 2.52 Å", "spin_on_each_atom": {"HSE06": 0.206, "DD-PBE0": 0.204, "r²SCAN": 0.21, "PBEsol": 0.231}, "spin_in_its_sphere_in_HSE06": {"s": 0.004, "p": 0.163}, "isotropic_a_MHz": {"HSE06": -21.3, "DD-PBE0": -22.0, "r²SCAN": -35.9, "PBEsol": -9.27}, "core's_part_of_a_in_HSE06_MHz": 29.5, "axial_b_MHz": {"HSE06": -36.9, "DD-PBE0": -36.8, "r²SCAN": -36.6, "PBEsol": -38.5}, "principal_values_in_HSE06_MHz": [-95.2, 17.0, 14.2], "axis_of_b_in_HSE06": "0.73 -0.46 -0.50", "quadrupole_coupling_eQVzz/h_MHz": {"HSE06": -11.4, "DD-PBE0": -11.5, "r²SCAN": -11.4, "PBEsol": -10.5}, "η_in_HSE06": 0.63}, {"nucleus": "⁸⁹Y", "count": 1, "place_Å": "1.95 -2.23 -0.27", "from_the_nearest_atom_with_the_most_spin_Å": 2.61, "neighbours": "5 O at 2.21 to 2.33 Å and 1 N at 2.61 Å", "spin_on_each_atom": {"HSE06": 0.015, "DD-PBE0": 0.015, "r²SCAN": 0.015, "PBEsol": 0.018}, "spin_in_its_sphere_in_HSE06": {"s": 0.001, "p": 0.01, "d": 0.011, "f": 0.003}, "isotropic_a_MHz": {"HSE06": -8.76, "DD-PBE0": -8.82, "r²SCAN": -9.58, "PBEsol": -8.94}, "axial_b_MHz": {"HSE06": -2.13, "DD-PBE0": -2.15, "r²SCAN": -2.43, "PBEsol": -2.34}, "principal_values_in_HSE06_MHz": [-13.0, -6.68, -6.56], "axis_of_b_in_HSE06": "-0.45 0.89 -0.08"}, {"nucleus": "¹⁷O", "count": 1, "place_Å": "3.34 -0.92 1.06", "from_the_nearest_atom_with_the_most_spin_Å": 2.89, "neighbours": "4 Y at 2.27 to 2.33 Å", "spin_on_each_atom": {"HSE06": 0.018, "DD-PBE0": 0.018, "r²SCAN": 0.02, "PBEsol": 0.024}, "spin_in_its_sphere_in_HSE06": {"s": 0.001, "p": 0.015}, "isotropic_a_MHz": {"HSE06": -4.27, "DD-PBE0": -4.28, "r²SCAN": -4.95, "PBEsol": -2.94}, "core's_part_of_a_in_HSE06_MHz": 2.54, "axial_b_MHz": {"HSE06": -3.26, "DD-PBE0": -3.19, "r²SCAN": -3.62, "PBEsol": -3.97}, "principal_values_in_HSE06_MHz": [-10.8, -1.03, -1.0], "axis_of_b_in_HSE06": "0.77 -0.42 0.47", "quadrupole_coupling_eQVzz/h_MHz": {"HSE06": -0.92, "DD-PBE0": -0.94, "r²SCAN": -1.01, "PBEsol": -0.87}, "η_in_HSE06": 0.54}, {"nucleus": "⁸⁹Y", "count": 1, "place_Å": "1.95 0.39 -3.22", "from_the_nearest_atom_with_the_most_spin_Å": 3.36, "neighbours": "6 O at 2.18 to 2.52 Å", "spin_on_each_atom": {"HSE06": 0.005, "DD-PBE0": 0.004, "r²SCAN": 0.005, "PBEsol": 0.007}, "spin_in_its_sphere_in_HSE06": {"s": 0.001, "p": 0.004, "d": 0.003, "f": 0.001}, "isotropic_a_MHz": {"HSE06": -5.49, "DD-PBE0": -5.44, "r²SCAN": -6.86, "PBEsol": -7.03}, "axial_b_MHz": {"HSE06": -0.88, "DD-PBE0": -0.87, "r²SCAN": -1.04, "PBEsol": -1.18}, "principal_values_in_HSE06_MHz": [-7.25, -4.64, -4.59], "axis_of_b_in_HSE06": "-0.44 0.26 0.86"}, {"nucleus": "¹⁷O", "count": 1, "place_Å": "2.99 -1.06 -1.84", "from_the_nearest_atom_with_the_most_spin_Å": 3.01, "neighbours": "4 Y at 2.22 to 2.35 Å", "spin_on_each_atom": {"HSE06": 0.007, "DD-PBE0": 0.007, "r²SCAN": 0.008, "PBEsol": 0.009}, "spin_in_its_sphere_in_HSE06": {"p": 0.005}, "isotropic_a_MHz": {"HSE06": -1.89, "DD-PBE0": -1.88, "r²SCAN": -2.42, "PBEsol": -1.68}, "core's_part_of_a_in_HSE06_MHz": 0.85, "axial_b_MHz": {"HSE06": -1.35, "DD-PBE0": -1.34, "r²SCAN": -1.56, "PBEsol": -1.49}, "principal_values_in_HSE06_MHz": [-4.58, -0.59, -0.49], "axis_of_b_in_HSE06": "0.72 -0.53 -0.45", "quadrupole_coupling_eQVzz/h_MHz": {"HSE06": -0.54, "DD-PBE0": -0.55, "r²SCAN": -0.63, "PBEsol": -0.57}, "η_in_HSE06": 1.0}, {"nucleus": "⁸⁹Y", "count": 1, "place_Å": "4.54 -2.53 2.11", "from_the_nearest_atom_with_the_most_spin_Å": 5.01, "neighbours": "6 O at 2.24 to 2.35 Å", "spin_on_each_atom": {"HSE06": 0.001, "DD-PBE0": 0.001, "r²SCAN": 0.001, "PBEsol": 0.001}, "spin_in_its_sphere_in_HSE06": {"p": 0.001, "d": 0.001}, "isotropic_a_MHz": {"HSE06": -1.64, "DD-PBE0": -1.6, "r²SCAN": -2.05, "PBEsol": -2.37}, "axial_b_MHz": {"HSE06": -0.18, "DD-PBE0": -0.17, "r²SCAN": -0.21, "PBEsol": -0.27}, "principal_values_in_HSE06_MHz": [-1.99, -1.48, -1.44], "axis_of_b_in_HSE06": "0.59 -0.50 0.63"}], "agreement_between_methods": {"about": "Each is against HSE06. The overlap is 1 − Σ|s − s′|/Σ(|s| + |s′|) over all atoms, and is 1 where their spins are the same. The counts and the mean are over the shells above that have a principal value of 5 MHz or more in HSE06, and the mean is of the changes' sizes, in the principal value whose axis lies nearest to that of HSE06's largest. DD-PBE0 has nearly HSE06's share of exact exchange in this host, so their agreement is little test.", "DD-PBE0": {"overlap_of_the_atoms'_spins": 1.0, "shells_with_the_same_sign_of_a": "5 of 5", "same_strongest_shell": true, "mean_change_in_the_largest_principal_value_percent": 1}, "r²SCAN": {"overlap_of_the_atoms'_spins": 0.99, "shells_with_the_same_sign_of_a": "5 of 5", "same_strongest_shell": false, "mean_change_in_the_largest_principal_value_percent": 17}, "PBEsol": {"overlap_of_the_atoms'_spins": 0.94, "shells_with_the_same_sign_of_a": "5 of 5", "same_strongest_shell": true, "mean_change_in_the_largest_principal_value_percent": 12}}, "host_crystal": {"space_group": "Ia-3", "primitive_cell_Å": ["5.3045 5.3045 5.3045", "5.3045 -5.3045 -5.3045", "-5.3045 5.3045 -5.3045"], "supercell_matrix": [[-1, 1, 0], [0, -1, 1], [1, 2, 1]], "nearest_image_Å": 15}, "run_times": ["a rough start in PBEsol or PBEsol+U, an HSE06 relaxation, and the couplings in HSE06 and then in the three other methods, in VASP (160 atoms): 9,306 s on 32 vCPUs (AMD EPYC)."]}